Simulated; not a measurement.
{"formula": "Na3Ba2NpO6", "space_group": "C2/m", "property": "refractive index and optical absorption", "method": {"name": "r²SCAN by independent particles, moved to HSE06's gap, without excitons, local fields, phonons or spin–orbit coupling", "program": "dft", "known_error": "We have no test on magnets, and in our tests on 54 other crystals with direct gaps over 1.2 eV, it missed the refractive index measured below the gap by 3% on average."}, "notes": ["Spin–orbit coupling, which is left out, splits a partly filled f shell, and may change the gap and this spectrum markedly.", "The onsets share the error of HSE06's gap. We have no test on such magnets, and in our tests on four magnetic dioxides of actinides HSE06 missed the measured gap by 0.3 eV on average.", "Coordinates of k are in the reciprocal axes of the conventional cell.", "The remaining notes are on the crystal's structure and ground state.", "A partly filled 5f shell has several states in r²SCAN, and a calculation can end in one that is up to 0.1 eV per atom above the lowest, with another gap and another ranking of the magnetic orders.", "The ground state's moments on neptunium are the spins alone, without the orbital moments that spin–orbit coupling brings. The real moments on neptunium, and their order, may be quite different, or they may vanish.", "r²SCAN puts the filled 5f levels of neptunium too high and the empty ones too low, so the real gap may be much wider than r²SCAN's, as it was by 1.5 to 2 eV in our tests of three dioxides.", "With spin–orbit coupling a gap in r²SCAN is usually too narrow, so it needn't be nearer the real one than the gap without.", "r²SCAN can choose the wrong magnetic order, or give one to a crystal that really has none."], "caution": "Some of these results are doubtful; see the notes after them.", "values": {"refractive_index_at_long_wavelengths": 1.82, "electronic_permittivity": 3.3, "refractive_index_at_589_nm": 1.85, "refractive_index_at_589_nm_by_polarisation": {"nearly perpendicular to the ab plane": 1.8, "at 8° from a": 1.86, "along b": 1.89}, "birefringence_at_long_wavelengths": 0.084, "birefringence_at_589_nm": 0.094, "abbe_number": 28, "onset_of_direct_absorption_at_1_per_μm_eV": 3.03, "onset_above_band_gap_eV": 0.05, "onset_of_direct_absorption_at_10_per_μm_eV": 5.39, "direct_absorption_at_589_nm_per_μm": 0, "efficiency_of_an_ideal_solar_cell_0.5_μm_thick_by_direct_absorption_percent": 2.9}, "structure": {"cell": {"a": 6.387, "b": 11.536, "c": 5.9, "beta": 109.73}, "sites": [["Na", "2a", 0, 0, 0], ["Na", "4g", 0, 0.3703, 0], ["Ba", "4h", 0, 0.1697, 0.5], ["Np", "2d", 0, 0.5, 0.5], ["O", "4i", 0.2752, 0, 0.7109], ["O", "8j", 0.2048, 0.3673, 0.724]], "relaxed_in": "r²SCAN", "starting_structure": "a calculated one from the Alexandria database"}, "ground_state": {"method": "r²SCAN", "program": "dft", "energy_above_hull_meV_per_atom": 47, "magnetic_order": "ferromagnetic", "kind_of_order_is_decided_in_this_method": false}, "notes_on_the_results": {"notes": ["Every transition is moved up by 1.81 eV, which makes the least direct gap 2.99 eV, as in HSE06. That is also its band gap, to within 0.02 eV.", "The transition across r²SCAN's least direct gap, at the zone-boundary point k = (0, 1, 0.5), is forbidden or nearly so: its Kane energy 2|p|²/m is under 0.01 eV. No transition at that point up to 3.0 eV higher has a mean Kane energy of 1 eV.", "The polarisations' onsets lie close together: their spread, from where one reaches 1 per μm to where all do, is 0.03 eV.", "Up to 10 eV, the mean ε₂, smoothed by 0.1 eV, has peaks of 0.27 at 3.1 eV, 1.6 at 5.8 eV and 4.1 at 7.6 eV.", "Sunlight (AM1.5G) offers 2.0 mA/cm² above the band gap of 2.98 eV, of which a film 500 nm thick on a mirror, with no reflection at its front, absorbs 1.2. With only the radiative loss of a perfect absorber with that gap, a film's efficiency would be 2.9%. That is as uncertain as the absorption near the edge.", "The shift exceeds the gap that it corrects, so the strength of the absorption near the edge is uncertain. Where that absorption is strong, the index is uncertain too, even at long wavelengths. In a magnet one shift for all transitions is crude, and those within an ion's own shell, which colour many such crystals, are missing. With Np, spin–orbit coupling could lower the edge by anything from almost nothing to about 1.2 eV, and no value from this spectrum is corrected for that. If p, d or f levels of Np form a band edge, spin–orbit coupling mixes them, which can brighten a weak or forbidden transition, though not one that parity forbids. r²SCAN misplaces the f levels of Np, so the transitions from or to them are unreliable.", "The remaining notes are on the crystal's structure and ground state.", "The magnetic order is undecided, since the lowest states are too close to rank with confidence.", "The gap depends on the order: in r²SCAN and on the same k-points, another state, with opposed spins and no net moment, has a gap that is 0.06 eV wider."]}, "run_times": {"this_property": ["HSE06 single point with band energies, 2 runs (12 atoms, 36 k-points, bands at 5 k-points, spin-polarised): 2.5 to 20 min each on 16 vCPUs (Intel Xeon).", "PBEsol+U single point, 2 runs (12 atoms, 18 k-points, spin-polarised): 18 to 22 s each on 4 vCPUs (Intel Xeon).", "PBEsol+U search for the lowest filling of the orbitals (12 atoms, 18 k-points, spin-polarised, light settings): 97 s on 4 vCPUs (Intel Xeon).", "r²SCAN single point with independent-particle optics, 2 runs (12 atoms, 192 k-points, spin-polarised): 46 s (1 k-point for the optics, 39 empty bands) and 9.8 min (64 empty bands, k·p interpolation between the k-points) on 16 vCPUs (Intel Xeon).", "Together these used 9.0 vCPU-hours."]}}